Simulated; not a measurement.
{"formula": "Na2TaNbSe4", "space_group": "P-6m2", "property": "relaxed structure and formation energy", "method": {"name": "r²SCAN", "program": "dft", "known_error": "On compounds other than oxides and halides in our tests, it missed measured formation enthalpies by 0.06 eV per atom and volumes by 1.6% on average. Its competing phases and elements may have used any of our builds. Put on one zero, their energies agreed within 0.13 meV per atom in nine of ten, but about one magnetic run in fifty ended in another state."}, "notes": ["A learned potential took the relaxation's first steps, and DFT finished it. No distortion of lower symmetry was looked for, except any that an order of spins or orbitals brings, so the crystal may be unstable against one.", "The values with spin–orbit coupling rest on a further run, with no atom moved. All the others leave it out.", "The hull is built from a list of measured and predicted phases of these elements, in the same method. Most of those were relaxed by a learned potential and then loosely by DFT, which in a few left the potential's cell as it was.", "In our tests the cohesive energies of 22 transition metals missed by 0.4 eV per atom on average, and a compound carries its elements' errors in proportion.", "A label such as Se1 counts that element's sites, in the structure's order.", "The formation energy is relative to bcc Na, bcc Ta, bcc Nb and trigonal Se.", "Our list of phases has no other structure of this formula, so none was compared."], "caution": "Some of these results are doubtful; see the notes after them.", "values": {"formation_energy_eV_per_atom": -1.147, "energy_above_hull_meV_per_atom": 0, "cohesive_energy_eV_per_atom": 4.48, "band_gap_eV": 0.66, "gap_is_direct": false, "least_direct_gap_eV": 1.1, "density_g_per_cm3": 6.5, "volume_Å3_per_atom": 20.29, "magnetic_order": "none", "formation_energy_with_spin_orbit_eV_per_atom": -1.142, "band_gap_with_spin_orbit_eV": 0.58, "least_direct_gap_with_spin_orbit_eV": 0.91, "dimensions_of_bonding": 3, "is_polar": false, "nearest_neighbours_Å": {"Ta–Se": 2.62, "Nb–Se": 2.63, "Na–Se": 2.92}, "neighbours": {"Na": "6 Se at 2.92 Å", "Ta": "6 Se at 2.62 Å and 6 Ta at 3.55 Å [TaSe₆ trigonal prism]", "Nb": "6 Se at 2.63 Å and 6 Nb at 3.55 Å [NbSe₆ trigonal prism]", "Se1": "3 Ta at 2.62 Å and 3 Na at 2.92 Å", "Se2": "3 Nb at 2.63 Å and 3 Na at 2.92 Å"}, "shortest_distances_of_other_pairs_Å": {"Na–Na": 3.55, "Na–Ta": 3.71, "Na–Nb": 3.72}, "lowest_mixture_of_other_formulas": [{"formula": "NaNbSe2", "space_group": "P6_3/mmc", "share_of_atoms": 0.5, "formation_energy_eV_per_atom": -1.195, "structure_is_from": "the Materials Project"}, {"formula": "NaTaSe2", "space_group": "P6_3/mmc", "share_of_atoms": 0.5, "formation_energy_eV_per_atom": -1.098, "structure_is_by_analogy": true}], "energy_above_that_mixture_meV_per_atom": 0}, "structure": {"cell": {"a": 3.552, "c": 14.859}, "sites": [["Na", "2g", 0, 0, 0.2499], ["Ta", "1a", 0, 0, 0], ["Nb", "1b", 0, 0, 0.5], ["Se", "2h", "1/3", "2/3", 0.1101], ["Se", "2i", "2/3", "1/3", 0.3894]], "relaxed_in": "r²SCAN", "before_relaxation": {"source": "a calculated one from the Open Quantum Materials Database", "space_group": "P-6m2", "cell": {"a": 3.555, "c": 14.954}, "sites": [["Na", "2g", 0, 0, 0.25], ["Ta", "1a", 0, 0, 0], ["Nb", "1b", 0, 0, 0.5], ["Se", "2h", "1/3", "2/3", 0.1103], ["Se", "2i", "2/3", "1/3", 0.3895]]}}, "notes_on_the_results": {"notes": ["With a gap as narrow as this crystal's, r²SCAN can put the wrong valley lowest, as it does in Ge.", "Through its 6 Se, Na shares faces with 1 Ta and 1 Nb, edges with 6 Na, and corners with 6 Ta and 6 Nb. Through its 6 Se, Ta shares faces with 2 Na, edges with 6 Ta, and corners with 12 Na. Through its 6 Se, Nb shares faces with 2 Na, edges with 6 Nb, and corners with 12 Na.", "The relaxed crystal is itself among the listed phases, one from OQMD.", "No moments survive from a start with parallel spins.", "The band gap is indirect, from Γ to a point near k = (0.16, 0.15, 0). The least direct gap lies at H. Here k is in the reciprocal axes of the conventional cell.", "At its size, the gap in r²SCAN is typically 20 to 40% too narrow, by our tests, and can be under half the real one."]}, "run_times": {"relaxation_and_ground_state": ["The learned potential PET-MAD, first guess at the structure, which DFT may not use (8 atoms): 11 s on 4 vCPUs (Intel Xeon).", "r²SCAN single point, 4 runs (8 atoms): from 5 s (98 k-points) to 13 s (98 k-points, spin-polarised) on 4 vCPUs (AMD EPYC), summing to 39 s.", "r²SCAN relaxation (8 atoms, 128 k-points, 5 steps): 12 s on 4 vCPUs (AMD EPYC).", "r²SCAN single point with band energies, 3 runs (8 atoms, 243 k-points): from 9 s (bands at 14 k-points) to 15 s (bands at 91 k-points) on 4 vCPUs (AMD EPYC), summing to 34 s.", "r²SCAN+SOC single point with band energies (8 atoms, 98 k-points, bands at 9 k-points): 20 s on 4 vCPUs (AMD EPYC).", "Together these used 7.7 vCPU-minutes."]}}